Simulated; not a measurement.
{"material": "amorphous HfSiO₄", "defect": "Ce in place of Si", "method": "These results are calculated by density functional theory, in the hybrid HSE06 unless a key names another functional. The film is modelled by 6 periodic cells, with no surface, which were chosen from 8 for a low energy, a wide gap and few dangling bonds. First the learned potential PET-MAD-S 1.6 quenched them from the melt at about 70 K/ps, with springs to keep hot anions from pairing. r²SCAN then aged each by keeping whichever of over 100 local disturbances lowered it, and r²SCAN+rVV10 relaxed it to zero stress. Plain r²SCAN then relaxed its atoms once more. Each site is a random Si atom of a cell. The film only relaxes about the defect, and isn't melted or annealed with it, so an impurity that was there during growth may be bonded otherwise. Our plane-wave PAW DFT code relaxed each charge at fixed volume and spin, first in r²SCAN (500 eV) from distorted starts and from the neighbouring charges' structures, and then in HSE06 (450 eV) from the best of those, at Γ. Spin–orbit coupling and zero-point motion are left out. Charged cells have Kumagai and Oba's correction, and vertical levels that of Gake et al., both in our own code, with the film's dielectric constants from perturbation theory in r²SCAN, at Γ in one to three of its cells.", "known_error": "In our tests, mostly on vacancies, H and main-group guests in oxides and nitrides, a site's thermodynamic level in HSE06 moved by 0.05 eV in VASP at the same structures (root mean square), by 0.2 in a cell four times as large, and by 0.2 with 60% more starts, which moved a mean of six sites by 0.1. Most hardly moved, and a few by 1 eV or more. Those starts moved HSE06's vertical levels by 0.4 eV, and formation energies in both HSE06 and r²SCAN by 0.2, apart from two sites in Si₃N₄. Where we compared them, HSE06's gaps of such cells lay from about 1.5 eV under measured ones (SiO₂ and AlN) to about 1 over (Nb₂O₅), so whether a level near an edge is in a real film's gap isn't settled.", "check_against_measurements": "In HSE06, eleven vertical levels in amorphous oxides were 0.9 eV from measured absorption, photoemission and detrapping energies (root mean square), which misses our bar of 0.6, though an absorption also has the attraction that these leave out. The error in a change was 1.2 eV, against 2.1 for predicting none. HSE06's thermodynamic levels in two silicate glasses failed against redox potentials in melts: under 80% of pairs were in order, and changes were worse than predicting none. A melt compensates each charge and these cells don't, and the errors follow the defect's charge, by about 1 eV for each unit.", "definitions": "A level is the Fermi level at which two relaxed charges are equal in energy, whatever barrier lies between them. A vertical level keeps the atoms of its first charge, and has no attraction between electron and hole. Each method's edges are its own highest filled and lowest empty levels of the same cell with nothing added. They can be tail states, and they and the film's own traps can lie on the miscoordinated atoms that a fast quench leaves. U is the level at which a charge gains an electron less that at which it loses one. It is given only at sites where every carrier is on or beside the defect, and the spin on the Ce changes in both steps with no bond between anions made or broken, so its mean needn't be the difference of the mean levels. A carrier counts as spread if under about half of it lies in a sphere of 15 atoms' volume. So small a cell can't hold a shallow, hydrogen-like state. A state with no unpaired electron is spin-restricted. Each method has its own state of each charge, which is the lowest that it found, except that one with a spread carrier has to be 0.7 eV lower to count, and one with a carrier trapped elsewhere 0.5 eV. Charges that weren't tried can be lower, as the film itself can trap further carriers. A bond is any contact within 0.45 Å of the covalent radii's sum that no third atom bridges at over 80°. Formation energies have the Fermi level at the method's own valence edge, and exchange atoms with fcc Ce and Si. They leave out what the glass itself gained, where undoing the defect shows a gain. If the Ce held all the change, its formal valence would be the charge plus 4. An atom's spin or share is that in its Voronoi cell.", "charges_tried": ["+1", "0", "−1"], "site": "4 of 6", "place_angstrom": [4.22, 3.85, 3.33], "bonds_of_the_Si_that_was_there_in_r2scan": "O at 1.62, O at 1.62, O at 1.63, O at 1.65 Å", "the_host_cells_atoms_by_number_of_bonds_in_r2scan": {"Hf": {"5": 4, "6": 9, "7": 5}, "O": {"2": 37, "3": 33, "4": 2}, "Si": {"4": 18}}, "structure_before_relaxing_made_from_the_r2scan_host": {"lattice_angstrom": [[11.671, 0.136, -0.065], [0.136, 11.793, 0.113], [-0.066, 0.114, 11.023]], "positions_angstrom": {"Hf1": [11.41, 11.2, 8.56], "Hf2": [4.65, 9.94, 5.41], "Hf3": [6.62, 8.73, 2.95], "Hf4": [5.67, 0.86, 3.98], "Hf5": [9.27, 8.8, 1.05], "Hf6": [10.23, 3.2, 1.16], "Hf7": [3.83, 8.27, 1.97], "Hf8": [5.29, 6.45, 5.55], "Hf9": [5.61, 5.52, 9.22], "Hf10": [6.31, 8.98, 8.08], "Hf11": [10.28, 2.3, 8.36], "Hf12": [6.39, 11.01, 0.47], "Hf13": [8.24, 10.66, 5.15], "Hf14": [5.71, 2.35, 0.66], "Hf15": [7.97, 11.83, 8.65], "Hf16": [9.15, 7.39, 5.7], "Hf17": [7.79, 4.68, 6.71], "Hf18": [9.25, 2.15, 4.93], "O19": [7.54, 10.64, 6.95], "O20": [0.67, 1.09, 8.43], "O21": [11.48, 3.58, 7.49], "O22": [1.17, 6.86, 9.68], "O23": [1.81, 2.32, 6.34], "O24": [0.93, 4.69, 5.54], "O25": [10.71, 7.82, 8.32], "O26": [3.38, 10.98, 4.02], "O27": [9.76, 3.53, 10.1], "O28": [8.96, 8.13, 10.3], "O29": [9.8, 1.26, 1.34], "O30": [9.29, 5.88, 3.7], "O31": [0.27, 10.84, 6.74], "O32": [4.72, 10.29, 7.57], "O33": [9.98, 5.2, 1.3], "O34": [6.14, 0.87, 2.03], "O35": [3.28, 0.73, 7.89], "O36": [2.2, 9.01, 2.75], "O37": [5.1, 0.8, 10.74], "O38": [0.75, 9.47, 9.25], "O39": [7.55, 3.04, 0.27], "O40": [1.28, 7.79, 7.23], "O41": [2.63, 3.85, 2.88], "O42": [7.49, 4.55, 8.91], "O43": [5.82, 8.44, 6.19], "O44": [0.48, 3.04, 1.47], "O45": [7.77, 3.82, 4.8], "O46": [8.24, 8.19, 7.69], "O47": [6.71, 10.28, 9.63], "O48": [8.19, 11.91, 10.83], "O49": [2.85, 3.02, 0.34], "O50": [10.01, 11.86, 4.85], "O51": [3.21, 7.4, 0.32], "O52": [4.95, 3.49, 9.88], "O53": [6.02, 0.78, 8.04], "O54": [11.15, 2.63, 5.03], "O55": [9.58, 10.19, 8.83], "O56": [1.72, 5.28, 0.78], "O57": [2.62, 9.2, 5.48], "O58": [9.0, 2.96, 6.75], "O59": [11.02, 7.04, 5.2], "O60": [4.76, 8.36, 3.94], "O61": [8.16, 2.05, 8.95], "O62": [5.77, 5.23, 7.15], "O63": [3.35, 5.34, 9.81], "O64": [4.64, 2.51, 4.15], "O65": [10.49, 0.72, 9.95], "O66": [5.55, 7.44, 8.97], "O67": [5.17, 9.63, 1.46], "O68": [9.67, 0.57, 7.51], "O69": [6.45, 5.68, 0.0], "O70": [5.45, 6.95, 2.13], "O71": [7.2, 4.95, 2.42], "O72": [1.85, 6.92, 4.72], "O73": [10.32, 10.45, 0.78], "O74": [4.59, 5.15, 4.21], "O75": [0.56, 10.4, 4.23], "O76": [7.75, 9.99, 1.79], "O77": [9.26, 3.27, 3.03], "O78": [0.17, 5.55, 3.18], "O79": [9.28, 5.81, 6.89], "O80": [6.27, 10.54, 4.17], "O81": [7.31, 6.32, 5.37], "O82": [7.77, 7.42, 1.72], "O83": [2.49, 3.04, 8.75], "O84": [10.49, 7.73, 2.14], "O85": [10.0, 9.55, 5.61], "O86": [8.04, 8.71, 4.37], "O87": [7.51, 0.94, 4.7], "O88": [4.97, 3.69, 1.9], "O89": [4.8, 0.22, 5.76], "O90": [3.67, 6.99, 6.59], "Si91": [9.37, 8.56, 8.81], "Si92": [6.72, 6.18, 1.47], "Si93": [3.33, 3.66, 9.94], "Si94": [0.61, 7.98, 8.66], "Si95": [10.43, 6.18, 2.49], "Si96": [9.82, 11.92, 0.34], "Si97": [11.12, 10.73, 5.34], "Si98": [4.7, 0.16, 7.4], "Si99": [2.11, 9.98, 4.02], "Si100": [0.49, 3.26, 6.1], "Si101": [2.05, 1.76, 7.84], "Si102": [0.53, 5.99, 4.7], "Si103": [2.3, 6.34, 10.68], "Si104": [8.12, 3.38, 9.85], "Si105": [1.89, 3.8, 1.45], "Si106": [8.33, 4.56, 3.47], "Si107": [2.34, 7.66, 6.06], "Ce108": [4.22, 3.85, 3.33]}}, "gap_in_hse06_ev": 5.93, "gap_in_r2scan_ev": 4.77, "levels": [{"charges": "+1/0", "above_valence_edge_in_hse06_ev": 0.91, "below_conduction_edge_in_hse06_ev": 5.02, "above_valence_edge_in_r2scan_ev": 0.16, "notes_on_hse06": ["Here the spin changes on the atoms beside the Ce, and hardly on the Ce itself."]}, {"charges": "0/−1", "above_valence_edge_in_hse06_ev": 3.61, "below_conduction_edge_in_hse06_ev": 2.33, "above_valence_edge_in_r2scan_ev": 3.15}], "vertical_levels": [{"from_charge": "+1", "to_charge": "0", "above_valence_edge_in_hse06_ev": 2.77, "below_conduction_edge_in_hse06_ev": 3.16}, {"from_charge": "0", "to_charge": "−1", "above_valence_edge_in_hse06_ev": 5.15, "below_conduction_edge_in_hse06_ev": 0.79}, {"from_charge": "−1", "to_charge": "0", "above_valence_edge_in_hse06_ev": 2.13, "below_conduction_edge_in_hse06_ev": 3.8}], "states_in_hse06": [{"charge": "+1", "unpaired_electrons": 1, "carriers": "on or beside the defect", "lowest_of_the_charges_tried_at_fermi_levels": "below 0.91 eV", "formation_energy_in_r2scan_ev": -1.04, "correction_included_in_hse06_ev": 0.47, "bonds_of_the_added_Ce": "O at 1.93, O at 2.07, O at 2.32, O at 2.34, O at 2.77, O at 2.92 Å", "atoms_with_most_spin": [{"atom": "O64", "spin": 0.88, "from_the_added_atom_angstrom": 2.3, "bonds": "Hf at 2.16, Ce at 2.32 Å"}], "other_minima": [{"uncorrected_energy_over_this_in_hse06_ev": 0.31, "unpaired_electrons": 1}], "unpaired_electrons_tried_in_either_method": [1], "starts": {"HSE06": 3, "r²SCAN": 9}, "largest_force_ev_per_angstrom": 0.029, "relaxed_positions_of_atoms_that_moved_over_0.15_angstrom": {"Hf2": [4.56, 10.11, 5.27], "Hf4": [5.83, 1.0, 3.89], "Hf8": [5.3, 6.53, 6.21], "Hf9": [5.71, 5.45, 9.32], "Hf10": [6.33, 9.1, 7.94], "Hf14": [5.51, 2.21, 0.87], "O22": [1.36, 6.88, 9.41], "O23": [1.94, 2.5, 6.38], "O24": [1.06, 4.68, 5.47], "O26": [3.21, 11.17, 4.03], "O27": [9.7, 3.44, 10.23], "O32": [4.74, 10.43, 7.43], "O34": [6.42, 0.7, 1.92], "O36": [2.18, 9.18, 2.58], "O39": [7.35, 2.94, 0.34], "O40": [1.05, 7.98, 7.04], "O41": [2.47, 4.1, 2.79], "O42": [7.55, 4.54, 9.07], "O43": [5.71, 8.56, 6.08], "O44": [0.56, 2.94, 1.31], "O49": [3.12, 3.11, 0.47], "O56": [1.61, 5.19, 0.47], "O57": [2.58, 9.25, 5.35], "O59": [10.92, 6.9, 5.25], "O60": [4.64, 8.73, 3.75], "O62": [5.74, 4.9, 7.33], "O64": [5.47, 2.57, 5.31], "O66": [5.68, 7.26, 8.43], "O67": [5.23, 9.59, 1.28], "O69": [6.29, 5.81, 0.12], "O70": [5.38, 6.97, 2.31], "O71": [7.03, 4.86, 2.48], "O74": [4.51, 5.28, 4.78], "O81": [7.24, 6.3, 5.62], "O83": [2.46, 3.03, 8.9], "O87": [7.66, 0.93, 4.61], "O88": [4.79, 2.45, 2.81], "O89": [4.75, 0.42, 5.63], "O90": [3.44, 7.09, 6.67], "Si92": [6.63, 6.2, 1.62], "Si98": [4.75, 0.28, 7.29], "Si99": [2.04, 10.06, 3.91], "Si103": [2.33, 6.33, 10.53], "Si104": [8.05, 3.3, 9.99], "Si107": [2.21, 7.77, 5.97], "Ce108": [3.59, 3.62, 4.45]}}, {"charge": "0", "unpaired_electrons": 0, "lowest_of_the_charges_tried_at_fermi_levels": "above 0.91 eV and below 3.61 eV", "formation_energy_in_r2scan_ev": -0.89, "bonds_of_the_added_Ce": "O at 1.97, O at 2.03, O at 2.13, O at 2.36, O at 2.90, O at 3.12 Å", "unpaired_electrons_tried_in_either_method": [0], "starts": {"HSE06": 1, "r²SCAN": 8}, "largest_force_ev_per_angstrom": 0.041, "relaxed_positions_of_atoms_that_moved_over_0.15_angstrom": {"Hf2": [4.58, 10.06, 5.29], "Hf4": [5.75, 1.02, 3.91], "Hf8": [5.29, 6.52, 6.12], "Hf14": [5.51, 2.15, 0.84], "O22": [1.38, 6.89, 9.41], "O23": [1.9, 2.47, 6.35], "O25": [10.71, 7.78, 8.47], "O26": [3.24, 11.14, 4.01], "O27": [9.69, 3.43, 10.22], "O34": [6.43, 0.67, 1.91], "O36": [2.18, 9.16, 2.6], "O39": [7.36, 2.93, 0.34], "O40": [1.05, 7.98, 7.04], "O41": [2.48, 4.12, 2.75], "O42": [7.55, 4.53, 9.05], "O43": [5.76, 8.55, 6.09], "O44": [0.54, 2.93, 1.31], "O49": [3.08, 3.08, 0.42], "O56": [1.57, 5.16, 0.44], "O60": [4.65, 8.68, 3.76], "O62": [5.74, 4.94, 7.31], "O64": [5.29, 2.63, 5.09], "O66": [5.69, 7.28, 8.55], "O67": [5.22, 9.57, 1.3], "O69": [6.32, 5.76, 0.12], "O70": [5.4, 6.97, 2.28], "O71": [7.04, 4.86, 2.49], "O74": [4.53, 5.47, 4.68], "O81": [7.27, 6.31, 5.62], "O88": [4.7, 2.35, 2.68], "O90": [3.49, 7.16, 6.72], "Si92": [6.64, 6.18, 1.61], "Si103": [2.33, 6.31, 10.53], "Si104": [8.04, 3.29, 9.98], "Si107": [2.23, 7.77, 6.0], "Ce108": [3.72, 3.62, 4.41]}}, {"charge": "−1", "unpaired_electrons": 1, "carriers": "on or beside the defect", "lowest_of_the_charges_tried_at_fermi_levels": "above 3.61 eV", "formation_energy_in_r2scan_ev": 2.27, "correction_included_in_hse06_ev": -0.11, "bonds_of_the_added_Ce": "O at 2.16, O at 2.20, O at 2.21, O at 2.50, O at 2.85, O at 3.03 Å", "atoms_with_most_spin": [{"atom": "Ce108", "spin": 1.0}], "unpaired_electrons_tried_in_either_method": [1], "starts": {"HSE06": 1, "r²SCAN": 8}, "largest_force_ev_per_angstrom": 0.036, "relaxed_positions_of_atoms_that_moved_over_0.15_angstrom": {"Hf2": [4.6, 10.09, 5.27], "Hf4": [5.76, 1.11, 3.94], "Hf8": [5.28, 6.53, 6.06], "Hf14": [5.51, 2.15, 0.85], "O22": [1.39, 6.91, 9.39], "O23": [1.88, 2.45, 6.35], "O26": [3.21, 11.11, 4.01], "O34": [6.5, 0.7, 1.87], "O36": [2.18, 9.1, 2.62], "O37": [4.99, 0.71, 10.81], "O39": [7.37, 2.96, 0.34], "O40": [1.06, 8.01, 7.05], "O41": [2.44, 4.16, 2.7], "O43": [5.75, 8.56, 6.09], "O44": [0.51, 2.93, 1.26], "O45": [7.94, 3.87, 4.86], "O49": [3.04, 3.07, 0.38], "O56": [1.54, 5.16, 0.38], "O59": [10.93, 6.92, 5.25], "O60": [4.67, 8.7, 3.75], "O62": [5.74, 4.98, 7.31], "O64": [5.55, 2.66, 5.03], "O66": [5.7, 7.34, 8.65], "O67": [5.23, 9.59, 1.3], "O69": [6.34, 5.75, 0.12], "O71": [7.06, 4.87, 2.49], "O74": [4.55, 5.6, 4.61], "O81": [7.29, 6.32, 5.62], "O87": [7.68, 0.91, 4.59], "O88": [4.66, 2.29, 2.63], "O89": [4.74, 0.31, 5.64], "O90": [3.48, 7.12, 6.79], "Si103": [2.32, 6.31, 10.52], "Si104": [8.03, 3.3, 9.97], "Si105": [1.85, 3.83, 1.3], "Ce108": [3.66, 3.65, 4.48]}}]}